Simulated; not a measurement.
{"formula": "HfCr6Ge6", "space_group": "Amm2", "property": "Bader charges", "method": {"name": "r²SCAN, with Bader's analysis of the density", "program": "our DFT code", "known_error": "In our tests on over 100 crystals, our DFT code's and VASP's mean charges of an element differed by 0.01 e in the median, and by about 0.3 e at most, in perchlorates, where our DFT code's match a calculation with all the electrons."}, "notes": ["Sites are numbered by element in the order of the structure's list, and are given only where an element's atoms differ by 0.05 e or more.", "A Bader charge is not an oxidation state: in a salt it's usually smaller, and in an alloy it also counts how the atoms share the space.", "Our own script averages the atoms' charges, and gives any maximum of the density on a bond between two like atoms of a non-metal or metalloid to those atoms.", "Electrons between the atoms, as in an electride, count as an atom's unless the density has a maximum there.", "The values leave out spin–orbit coupling.", "The remaining notes are on the crystal's structure and ground state.", "r²SCAN puts the magnetic metals Cr, Fe and Co too low in energy beside many of their compounds, so one that has been made can seem unstable, most of all where that element is among its competing phases.", "A non-collinear magnetic order, of which none was calculated, may be lower.", "r²SCAN can give a metal moments that are too large, or that the real one lacks, and can choose the wrong order."], "values": {"mean_charges_e": {"Hf": 1.57, "Cr": 0.48, "Ge": -0.75}, "charges_of_unlike_sites_e": {"Ge1": -0.65, "Ge2": -1.08, "Ge3": -0.5}, "mean_basin_volumes_Å3": {"Hf": 14.8, "Cr": 11.5, "Ge": 18.4}}, "structure": {"cell": {"a": 8.253, "b": 9.136, "c": 5.152}, "sites": [["Hf", "2a", 0, 0, 0], ["Cr", "4c", 0.2487, 0, 0.486], ["Cr", "8f", 0.2501, 0.2435, 0.2668], ["Ge", "4c", 0.3408, 0, 0.984], ["Ge", "4d", 0, 0.1637, 0.5146], ["Ge", "4e", 0.5, 0.1618, 0.5175]], "relaxed_in": "r²SCAN", "starting_structure": "a calculated one, made by putting other elements into a structure from the Materials Project or the Crystallography Open Database and relaxing it with the learned potential PET-OMat"}, "ground_state": {"method": "r²SCAN", "program": "our DFT code", "energy_above_hull_meV_per_atom": 14, "magnetic_order": "antiferromagnetic"}, "notes_on_the_results": {"notes": ["The remaining notes are on the crystal's structure and ground state.", "The crystal's relaxation began in space group P6/mmm with 13 atoms in the primitive cell, and didn't keep that symmetry."]}, "run_times": {"this_property": ["Our DFT code, r²SCAN single point with Bader charges (26 atoms, 224 k-points, spin-polarised): 2.3 min on 16 vCPUs (AMD EPYC)."]}}